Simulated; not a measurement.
{"formula": "ZnGeAsP", "space_group": "Cc", "property": "point defect", "of": {"defect": "As on P's site"}, "method": {"name": "r²SCAN supercell at one k-point, searched from several starting structures in PBEsol, corrected for its size, and set against HSE06's band edges", "program": "VASP 6.6.1, with our DFT code for the band edges and the permittivity, and pydefect 0.10.1 for the correction"}, "notes": ["Charges from +2 to −2 were calculated, in a supercell of 48 atoms whose images lie 10.3 Å apart. There, at one mean-value k-point, away from Γ, VASP relaxed 17 defect structures with PBEsol, and then, with r²SCAN, the best at each charge that the defect held. A relaxation stops, often at its first step in the second functional, once it is predicted to gain under 4 meV more in the first or 8 meV in the second, and that gain is counted. One that runs out of steps may have up to 50 meV left. The size correction (after Kumagai and Oba) uses a static permittivity of 13.3 to 13.7 by axis.", "An electron that might trap itself beside it wasn't sought. Only the nearest neighbours are listed, so longer bonds may be left out.", "The remaining notes are on the crystal's structure and ground state.", "The gap in r²SCAN is typically 20 to 30% too narrow, by our tests."], "caution": "Some of these results are doubtful; see the notes after them.", "values": {"host_band_gap_eV": 1.61, "stable_charges": [0], "transition_levels": [], "formation_energy_with_fermi_level_at_valence_band_top_eV": {"0": 0.04}, "formation_energy_with_fermi_level_in_mid_gap_eV": 0.04, "growth_for_these_energies": {"favours_the_defect": "most", "chemical_potentials_from_elements_at_0_K_eV": {"As": 0.0, "P": -0.12}, "in_equilibrium_with": ["solid ZnGeAs₂ from the Materials Project", "solid ZnGeP₂ from the Materials Project"]}}, "structure": {"cell": {"a": 7.87, "b": 7.863, "c": 6.72, "beta": 125.5}, "sites": [["Zn", "4a", 0, 0.1345, 0], ["Ge", "4a", 0.0136, 0.3798, 0.5001], ["As", "4a", 0.1341, 0.1245, 0.7501], ["P", "4a", 0.1317, 0.3781, 0.2505]], "relaxed_in": "r²SCAN", "starting_structure": "a calculated one from the Open Quantum Materials Database"}, "ground_state": {"method": "r²SCAN", "program": "our DFT code", "energy_above_hull_meV_per_atom": 3, "magnetic_order": "none"}, "notes_on_the_results": {"notes": ["Aligned by the mean electrostatic potential, HSE06's valence-band top lies 0.23 eV below r²SCAN's, and its conduction-band bottom 0.21 eV above r²SCAN's, whose gap is 1.17 eV with the supercell's settings. Unless it is said below, a deep level stays put while those edges move, so its depth changes by that edge's shift.", "The defect is neutral at every Fermi level, with no level in the gap.", "At a charge of 0, it has 2 Ge at 2.42 Å and 2 Zn at 2.43 Å, where P had 2 Ge at 2.34 Å and 2 Zn at 2.36 Å.", "These energies put the crystal 3 meV per atom above its competing phases of other formulas, which is within the functional's error, so it is taken as level with them, which narrows the chemical potentials' range or fixes them.", "With the Fermi level at the valence-band top, the formation energy is 4.40 eV at a charge of −2. By these runs that charge is never stable, and in a larger cell the defect may not keep it."], "on_the_method": {"known_error": "This sort of defect wasn't checked systematically, but donors' levels deeper than 0.1 eV were 0.4 eV from measured ones on average, and anion vacancies' 0.6 eV; formation energies were 0.5 eV off for Schottky and Frenkel pairs, nearly all in halides, and a like calculation of neutral oxygen vacancies was 0.8 eV off."}}, "run_times": {"this_property": ["Our DFT code, r²SCAN single point (8 atoms, 60 k-points): 8 s on 4 vCPUs (AMD EPYC).", "Our DFT code, HSE06 single point with band energies (8 atoms, 100 k-points, bands at 3 k-points): 98 s on 16 vCPUs (AMD EPYC).", "Our DFT code, r²SCAN single point with band energies (8 atoms, 128 k-points, bands at 4 k-points): 13 s on 4 vCPUs (AMD EPYC).", "Our DFT code, r²SCAN DFPT Γ-point phonons, permittivity and Born charges with their ground state (8 atoms, 128 k-points, 432-point k-mesh for the density and further k-points of its own for the field's response): 1.7 min on 16 vCPUs (AMD EPYC).", "pydefect, finite-size charge corrections, 14 runs: 2 to 3 s each on 4 vCPUs (AMD EPYC), summing to 29 s.", "Its runs, timed or not, include those on the perfect crystal, and any on an element, but not those behind its hull of competing phases."]}}